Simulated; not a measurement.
{"formula": "MgMnGa2", "space_group": "P4/mmm", "property": "Bader charges", "method": {"name": "r²SCAN, with Bader's analysis of the density", "program": "our DFT code", "known_error": "In our tests on over 100 crystals, our DFT code's and VASP's mean charges of an element differed by 0.01 e in the median, and by about 0.3 e at most, in perchlorates, where our DFT code's match a calculation with all the electrons."}, "notes": ["A Bader charge is not an oxidation state: in a salt it's usually smaller, and in an alloy it also counts how the atoms share the space.", "Our own script averages the atoms' charges, and gives any maximum of the density on a bond between two like atoms of a non-metal or metalloid to those atoms.", "Electrons between the atoms, as in an electride, count as an atom's unless the density has a maximum there.", "The remaining notes are on the crystal's structure and ground state.", "r²SCAN can give a metal moments that are too large, or that the real one lacks, and can choose the wrong order."], "caution": "The crystal's structure or ground state is in some doubt; see the notes after the results.", "structure": {"cell": {"a": 2.881, "c": 7.814}, "sites": [["Mg", "1a", 0, 0, 0], ["Mn", "1b", 0, 0, 0.5], ["Ga", "2h", 0.5, 0.5, 0.2716]], "relaxed_in": "r²SCAN", "starting_structure": "a calculated one from the Alexandria database"}, "values": {"mean_charges_e": {"Mg": 1.53, "Mn": 0.38, "Ga": -0.96}, "mean_basin_volumes_Å3": {"Mg": 6.4, "Mn": 13.1, "Ga": 22.7}}, "ground_state": {"method": "r²SCAN", "program": "our DFT code", "energy_above_hull_meV_per_atom": 66, "magnetic_order": "antiferromagnetic", "kind_of_order_is_decided_in_this_method": false}, "notes_on_the_results": {"notes": ["The remaining notes are on the crystal's structure and ground state.", "The magnetic order is undecided, since the lowest states are too close to rank with confidence."]}, "run_times": {"this_property": ["Our DFT code, r²SCAN single point with Bader charges (8 atoms, 1,536 k-points, spin-polarised): 21 s on 16 vCPUs (AMD EPYC)."]}}